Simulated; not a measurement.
{"material": "HfSn on β-Ga₂O₃(100)", "family": "contacts to zinc oxide and gallium oxide", "design": {"semiconductor": "beta-Ga2O3", "face": "(100)", "contact": "HfSn"}, "name": "HfSn on β-Ga₂O₃(100)", "semiconductor": "beta-Ga2O3", "semiconductor_face": "(100)", "contact": "HfSn", "contact_structure": "relaxed from COD 2310242", "contact_space_group": "P2_13", "spin": "none, so any magnetic order is left out", "terminating_element": null, "segregated_element": null, "method": "Periodic cells of alternating semiconductor and contact, each with two interfaces and its own orientation of the contact, which takes the strain. The learned potential PET-MAD chose each cell's endings and arrangement. The DFT code then relaxed all but the semiconductor's middle in r²SCAN (PAW, 480 eV). A barrier joins r²SCAN's Fermi level to the bulk's HSE06 band edges through the electrostatic potential in that middle. It and the interface energy are means of the cell's two interfaces. The interface energy is against the bulk semiconductor and the strained contact, whose strain energy is the learned potential's, at the chemical potentials given, which are in the middle of any range that is left free, and against the pure element for any added atoms. That with no reservoir has each cell at the potentials that favour it least, of those that the two crystals allow. A relaxation has settled once its forces are under 0.12 eV/Å and the next step promises under 0.03 eV, or once they are under 0.35 eV/Å and two steps have gained under 0.03 eV.", "check_against_measurements": {"summary": "This method failed its comparison with measurements on such contacts. Against published electron barriers of 28 contacts on ZnO and β-Ga₂O₃, it was 0.57 eV off (root mean square), and 0.28 eV too low on average. The difference between two contacts was 0.75 eV off, which is worse than the 0.25 eV of predicting none, as it makes barriers vary with the metal far more than measured ones do. Compounds and interface energies are unchecked. That comparison came before the search was made to favour stoichiometric faces, and a rerun of most of its cases was still worse than predicting none. The calculated gaps of ZnO and β-Ga₂O₃ are only 2.50 and 4.19 eV, against a measured 3.35 (as quoted in Allen's thesis, University of Canterbury, 2008) and 4.88 (as quoted by Mock et al., Physical Review B 96, 245205, 2017), so hole barriers are probably too low. So these values are this method's, and aren't known to be a real contact's.", "properties": {}}, "notes": ["every interface is clean and at 0 K; the search lets the outer 3 to 4 Å of each crystal mix, which for a reactive metal can take up most or all of the contact, as that may be only 11 Å thick", "the search is short and can miss the lowest arrangement, and the barriers have no image lowering or band bending", "the k-mesh is shifted to leave out the zone's centre, so states at a band's very edge aren't sampled; a negative barrier means that the Fermi level lies in the band, and its size is rough", "in choosing the cells, any more or less O than a stoichiometric face has was priced at whichever end of the semiconductor's range of chemical potentials favours it least"], "caution": "Some of these results are doubtful; see the notes after them.", "electron_barrier_eV": 0.0, "hole_barrier_eV": 4.19, "hse06_band_gap_eV": 4.19, "interface_energy_J_per_m2": -2.7, "interface_energy_with_no_reservoir_J_per_m2": -1.05, "values_are": "means over the cells", "cells_without_a_result": 0, "barrier_standard_error_eV": 0.19, "barrier_standard_error_is": "from the 0.27 eV by which such a contact's cells usually scatter", "chemical_potentials_against_the_elements_eV": {"Ga": -2.61, "O": -1.74, "Hf": -0.36, "Sn": -0.36}, "cells": [{"contact_face": "(201)", "contact_strains_percent": [2.9, -3.7], "area_angstrom2": 70.6, "formula": "Ga65Hf27O104Sn22", "electron_barrier_eV": -0.04, "hole_barrier_eV": 4.23, "interface_energy_J_per_m2": -2.55, "rough_electron_barriers_at_the_semiconductors_upper_and_lower_faces_from_the_field_in_its_middle_eV": [0.09, -0.17], "k_mesh": [6, 2, 1], "largest_force_eV_per_angstrom": 0.1, "relaxation_settled": true, "thickest_mixed_layer_angstrom": 2.8, "contact_atoms": 49, "contact_atoms_over_3.6_angstrom_from_the_semiconductors": 20, "structure_from_the_learned_potential": {"lattice_angstrom": [[0.0, 5.808, 0.0], [-12.153, 0.0, 0.0], [1.582, 1.308, 41.399]], "species": ["Hf", "Sn", "Hf", "Sn", "Sn", "Hf", "Hf", "Ga", "Sn", "Sn", "O", "Hf", "O", "Hf", "Hf", "O", "Hf", "O", "O", "Hf", "O", "O", "O", "Ga", "Ga", "Ga", "Ga", "O", "O", "O", "O", "O", "O", "O", "O", "Ga", "Ga", "Ga", "Ga", "Ga", "Ga", "O", "Ga", "Ga", "O", "O", "O", "O", "O", "O", "O", "O", "O", "O", "O", "O", "O", "O", "O", "Ga", "Ga", "Ga", "Ga", "Ga", "Ga", "Ga", "Ga", "O", "O", "O", "O", "O", "O", "O", "O", "Ga", "Ga", "Ga", "Ga", "Ga", "Ga", "Ga", "Ga", "O", "O", "O", "O", "O", "O", "O", "O", "O", "O", "O", "O", "O", "O", "O", "O", "Ga", "Ga", "Ga", "Ga", "Ga", "Ga", "Ga", "Ga", "O", "O", "O", "O", "O", "O", "O", "O", "Ga", "Ga", "Ga", "Ga", "Ga", "Ga", "Ga", "Ga", "O", "O", "O", "O", "O", "O", "O", "O", "O", "O", "O", "O", "O", "O", "O", "O", "Ga", "Ga", "Ga", "Ga", "Ga", "Ga", "Ga", "Ga", "O", "O", "O", "O", "O", "O", "O", "O", "Ga", "Ga", "Ga", "Ga", "Ga", "Ga", "O", "Ga", "Ga", "O", "O", "O", "O", "O", "O", "O", "O", "O", "O", "O", "O", "Ga", "O", "Hf", "Ga", "Hf", "Hf", "O", "Hf", "Ga", "O", "Ga", "Hf", "Sn", "Sn", "Sn", "Hf", "Sn", "Hf", "Sn", "Hf", "Sn", "Sn", "Hf", "Hf", "Sn", "Sn", "Hf", "Hf", "Sn", "Sn", "Hf", "Hf", "Sn", "Sn", "Hf", "Hf", "Sn", "Sn", "Hf", "Hf", "Sn", "Sn"], "cartesian_positions_angstrom": [[-5.876, 4.96, -15.711], [-3.088, 3.276, -15.568], [-2.718, 0.333, -15.485], [-8.99, 4.638, -15.058], [-6.213, 2.059, -14.83], [-9.469, 1.753, -14.973], [-0.124, 3.368, -15.194], [-2.033, 2.098, -13.386], [-0.441, 5.721, -13.395], [-4.51, 4.724, -13.168], [-8.89, 1.812, -13.032], [-7.506, 0.247, -12.936], [-7.673, 4.45, -11.293], [-9.124, 2.809, -11.203], [-0.118, 2.879, -11.258], [-10.604, 4.212, -11.12], [-5.959, 3.011, -11.11], [-7.449, 1.414, -11.05], [-10.689, 1.53, -11.014], [-3.093, 3.006, -11.001], [-4.583, 1.571, -10.934], [-1.499, 4.351, -10.887], [-1.557, 1.578, -10.718], [-4.567, 5.554, -10.148], [-10.668, 5.743, -10.063], [-7.542, 5.75, -9.83], [-1.565, 0.015, -9.781], [-9.061, 2.863, -9.096], [-9.148, -0.002, -9.042], [-12.127, 2.926, -9.032], [-6.106, 2.988, -9.03], [-12.099, 0.019, -8.963], [-6.009, 0.123, -8.951], [-3.153, 0.091, -8.935], [-3.048, 2.949, -8.906], [-10.617, 2.896, -7.967], [-1.471, 2.906, -7.9], [-7.606, 2.908, -7.898], [-4.579, 2.909, -7.869], [-9.134, 5.74, -7.034], [-6.058, 5.739, -7.02], [-7.608, 4.545, -7.102], [-12.129, 5.72, -7.021], [-3.064, 5.72, -7.025], [-1.507, 4.536, -7.06], [-10.603, 4.487, -7.049], [-4.583, 4.498, -6.962], [-10.604, 1.339, -6.945], [-7.61, 1.34, -6.946], [-1.494, 1.332, -6.926], [-4.587, 1.348, -6.884], [-3.032, 0.149, -5.083], [0.022, 0.147, -5.084], [-9.112, 0.147, -5.086], [-6.103, 0.15, -5.077], [-3.038, 2.77, -4.931], [0.0, 2.77, -4.931], [-9.115, 2.77, -4.931], [-6.076, 2.77, -4.931], [-1.519, 1.561, -4.864], [-10.634, 1.561, -4.864], [-7.596, 1.561, -4.864], [-4.557, 1.561, -4.864], [-3.038, 4.38, -4.054], [0.0, 4.38, -4.054], [-9.115, 4.38, -4.054], [-6.076, 4.38, -4.054], [-1.519, 4.423, -3.02], [-10.634, 4.423, -3.02], [-7.596, 4.423, -3.02], [-4.557, 4.423, -3.02], [-1.519, 1.426, -2.931], [-10.634, 1.426, -2.931], [-7.596, 1.426, -2.931], [-4.557, 1.426, -2.931], [0.0, 1.469, -1.897], [-9.115, 1.469, -1.897], [-6.076, 1.469, -1.897], [-3.038, 1.469, -1.897], [-1.519, 4.288, -1.087], [-10.634, 4.288, -1.087], [-7.596, 4.288, -1.087], [-4.557, 4.288, -1.087], [0.0, 3.079, -1.02], [-9.115, 3.079, -1.02], [-6.076, 3.079, -1.02], [-3.038, 3.079, -1.02], [0.0, 5.69, -0.913], [-9.115, 5.69, -0.913], [-6.076, 5.69, -0.913], [-3.038, 5.69, -0.913], [-1.519, 4.504, 0.913], [-10.634, 4.504, 0.913], [-7.596, 4.504, 0.913], [-4.557, 4.504, 0.913], [-1.519, 1.308, 1.02], [-10.634, 1.308, 1.02], [-7.596, 1.308, 1.02], [-4.557, 1.308, 1.02], [0.0, 0.099, 1.087], [-9.115, 0.099, 1.087], [-6.076, 0.099, 1.087], [-3.038, 0.099, 1.087], [-1.519, 2.918, 1.897], [-10.634, 2.918, 1.897], [-7.596, 2.918, 1.897], [-4.557, 2.918, 1.897], [0.0, 2.961, 2.931], [-9.115, 2.961, 2.931], [-6.076, 2.961, 2.931], [-3.038, 2.961, 2.931], [0.0, 5.772, 3.02], [-9.115, 5.772, 3.02], [-6.076, 5.772, 3.02], [-3.038, 5.772, 3.02], [-10.634, 0.006, 4.054], [-7.596, 0.006, 4.054], [-4.557, 0.006, 4.054], [-1.519, 0.006, 4.054], [0.0, 2.826, 4.864], [-9.115, 2.826, 4.864], [-6.076, 2.826, 4.864], [-3.038, 2.826, 4.864], [-10.634, 1.616, 4.931], [-7.596, 1.616, 4.931], [-4.557, 1.616, 4.931], [-1.519, 1.616, 4.931], [-10.629, 4.235, 5.08], [-7.598, 4.233, 5.076], [-4.56, 4.232, 5.07], [-1.518, 4.235, 5.079], [-3.052, 3.049, 6.91], [-6.079, 3.044, 6.909], [-12.145, 3.051, 6.923], [-9.106, 3.045, 6.925], [-3.061, 5.654, 7.001], [-6.081, 5.652, 7.006], [-12.146, 5.645, 7.029], [-9.098, 5.659, 7.019], [-1.53, 4.456, 7.032], [-4.57, 4.443, 7.032], [-10.618, 4.451, 7.039], [-7.593, 4.443, 7.042], [-12.139, 1.462, 7.851], [-3.068, 1.46, 7.842], [-6.072, 1.456, 7.848], [-9.096, 1.46, 7.873], [-1.536, 1.443, 8.88], [-10.62, 1.441, 8.935], [-4.575, 1.471, 8.944], [-7.568, 1.472, 8.943], [-1.554, 4.367, 8.995], [-10.591, 4.371, 9.019], [-4.592, 4.345, 9.017], [-7.577, 4.345, 9.037], [-12.153, 4.41, 9.952], [-3.067, 4.346, 10.018], [-9.092, 4.335, 10.057], [-6.079, 4.43, 10.06], [-1.521, 1.591, 10.746], [-10.64, 1.648, 10.826], [-0.007, 2.805, 10.864], [-7.589, 1.466, 10.84], [-4.546, 1.46, 10.856], [-3.08, 2.747, 10.93], [-9.052, 2.724, 10.958], [-0.052, 0.14, 11.012], [-6.077, 0.183, 11.077], [-3.115, 0.076, 11.107], [-9.031, 0.095, 11.128], [-6.058, 2.864, 11.191], [-1.524, 1.509, 12.676], [-10.663, 1.381, 12.801], [-10.598, 4.471, 12.83], [-4.597, 1.36, 12.913], [-7.51, 1.38, 13.034], [-2.974, 0.163, 13.12], [-7.482, 4.478, 13.178], [-0.112, 5.742, 13.161], [-1.581, 3.397, 13.239], [-9.114, 5.753, 13.255], [-6.096, 2.937, 13.345], [-4.608, 4.352, 13.682], [-6.017, 0.054, 13.775], [-11.111, 2.947, 13.946], [-2.406, 3.082, 14.97], [-1.746, 0.284, 15.473], [-3.804, 4.305, 15.825], [-9.422, 2.872, 15.983], [-11.113, 5.786, 15.952], [-5.338, 1.602, 16.099], [-0.703, 2.897, 16.14], [-6.856, 4.501, 16.377], [-1.459, 0.202, 18.065], [-7.771, 1.186, 18.192], [-10.652, 1.443, 18.397], [-4.395, 5.692, 18.515], [-2.46, 3.11, 18.459], [-8.546, 4.171, 18.713], [-5.529, 2.935, 18.738], [-11.463, 4.24, 18.822], [-0.496, 1.341, 20.632], [-6.424, 0.125, 20.658], [-3.402, 1.471, 20.708], [-9.434, 0.158, 20.966], [-7.277, 3.084, 21.166], [-1.367, 4.36, 21.096], [-10.37, 2.988, 21.274], [-4.263, 4.221, 21.439], [-5.302, 1.333, 23.033], [-11.368, 0.052, 23.2], [-8.132, 1.276, 23.435], [-2.332, 0.311, 23.346], [-0.21, 3.015, 23.447], [-6.08, 4.263, 23.934], [-3.176, 3.114, 23.928], [-8.976, 4.171, 23.711], [-10.302, 1.782, 25.306]]}, "structure_relaxed_in_r2scan": {"lattice_angstrom": [[0.0, 5.808, 0.0], [-12.153, 0.0, 0.0], [1.553, 1.126, 41.458]], "species": ["Hf", "Sn", "Hf", "Sn", "Sn", "Hf", "Hf", "Ga", "Sn", "Sn", "O", "Hf", "O", "Hf", "Hf", "O", "Hf", "O", "O", "Hf", "O", "O", "O", "Ga", "Ga", "Ga", "Ga", "O", "O", "O", "O", "O", "O", "O", "O", "Ga", "Ga", "Ga", "Ga", "Ga", "Ga", "O", "Ga", "Ga", "O", "O", "O", "O", "O", "O", "O", "O", "O", "O", "O", "O", "O", "O", "O", "Ga", "Ga", "Ga", "Ga", "Ga", "Ga", "Ga", "Ga", "O", "O", "O", "O", "O", "O", "O", "O", "Ga", "Ga", "Ga", "Ga", "Ga", "Ga", "Ga", "Ga", "O", "O", "O", "O", "O", "O", "O", "O", "O", "O", "O", "O", "O", "O", "O", "O", "Ga", "Ga", "Ga", "Ga", "Ga", "Ga", "Ga", "Ga", "O", "O", "O", "O", "O", "O", "O", "O", "Ga", "Ga", "Ga", "Ga", "Ga", "Ga", "Ga", "Ga", "O", "O", "O", "O", "O", "O", "O", "O", "O", "O", "O", "O", "O", "O", "O", "O", "Ga", "Ga", "Ga", "Ga", "Ga", "Ga", "Ga", "Ga", "O", "O", "O", "O", "O", "O", "O", "O", "Ga", "Ga", "Ga", "Ga", "Ga", "Ga", "O", "Ga", "Ga", "O", "O", "O", "O", "O", "O", "O", "O", "O", "O", "O", "O", "Ga", "O", "Hf", "Ga", "Hf", "Hf", "O", "Hf", "Ga", "O", "Ga", "Hf", "Sn", "Sn", "Sn", "Hf", "Sn", "Hf", "Sn", "Hf", "Sn", "Sn", "Hf", "Hf", "Sn", "Sn", "Hf", "Hf", "Sn", "Sn", "Hf", "Hf", "Sn", "Sn", "Hf", "Hf", "Sn", "Sn", "Hf", "Hf", "Sn", "Sn"], "cartesian_positions_angstrom": [[-5.94, 5.199, -15.59], [-2.784, 3.581, -15.657], [-2.915, 0.64, -15.322], [-8.899, 4.658, -14.962], [-6.095, 2.234, -14.643], [-9.507, 1.723, -14.947], [0.254, 4.024, -15.204], [-1.574, 2.632, -13.488], [-0.776, 5.842, -13.25], [-4.344, 4.818, -13.119], [-8.9, 1.808, -12.998], [-7.421, 0.357, -12.875], [-7.732, 4.535, -11.268], [-9.06, 2.838, -11.198], [-0.092, 2.865, -11.168], [-10.599, 4.208, -11.061], [-5.92, 3.15, -11.185], [-7.416, 1.485, -10.977], [-10.633, 1.548, -10.946], [-3.068, 2.977, -11.007], [-4.572, 1.603, -10.954], [-1.483, 4.319, -10.739], [-1.575, 1.575, -10.639], [-4.613, 5.592, -10.176], [-10.657, 5.749, -10.042], [-7.554, 5.817, -9.824], [-1.566, 0.017, -9.719], [-9.055, 2.879, -9.034], [-9.147, 0.004, -8.982], [-12.112, 2.907, -8.946], [-6.098, 3.016, -8.997], [-12.081, 0.028, -8.911], [-6.029, 0.096, -8.906], [-3.183, 0.049, -8.916], [-3.045, 2.95, -8.864], [-10.588, 2.901, -7.929], [-1.484, 2.911, -7.881], [-7.58, 2.919, -7.894], [-4.588, 2.922, -7.884], [-9.124, 5.732, -7.017], [-6.059, 5.727, -7.007], [-7.607, 4.526, -7.0], [-12.125, 5.713, -7.004], [-3.081, 5.713, -7.023], [-1.511, 4.535, -6.999], [-10.6, 4.484, -6.971], [-4.586, 4.487, -6.893], [-10.598, 1.34, -6.883], [-7.61, 1.348, -6.892], [-1.5, 1.332, -6.88], [-4.587, 1.354, -6.851], [-3.035, 0.156, -5.043], [0.017, 0.154, -5.041], [-9.111, 0.157, -5.037], [-6.097, 0.16, -5.032], [-3.038, 2.77, -4.931], [0.0, 2.77, -4.931], [-9.115, 2.77, -4.931], [-6.076, 2.77, -4.931], [-1.519, 1.561, -4.864], [-10.634, 1.561, -4.864], [-7.596, 1.561, -4.864], [-4.557, 1.561, -4.864], [-3.038, 4.38, -4.054], [0.0, 4.38, -4.054], [-9.115, 4.38, -4.054], [-6.076, 4.38, -4.054], [-1.519, 4.423, -3.02], [-10.634, 4.423, -3.02], [-7.596, 4.423, -3.02], [-4.557, 4.423, -3.02], [-1.519, 1.426, -2.931], [-10.634, 1.426, -2.931], [-7.596, 1.426, -2.931], [-4.557, 1.426, -2.931], [0.0, 1.469, -1.897], [-9.115, 1.469, -1.897], [-6.076, 1.469, -1.897], [-3.038, 1.469, -1.897], [-1.519, 4.288, -1.087], [-10.634, 4.288, -1.087], [-7.596, 4.288, -1.087], [-4.557, 4.288, -1.087], [0.0, 3.079, -1.02], [-9.115, 3.079, -1.02], [-6.076, 3.079, -1.02], [-3.038, 3.079, -1.02], [0.0, 5.69, -0.913], [-9.115, 5.69, -0.913], [-6.076, 5.69, -0.913], [-3.038, 5.69, -0.913], [-1.519, 4.504, 0.913], [-10.634, 4.504, 0.913], [-7.596, 4.504, 0.913], [-4.557, 4.504, 0.913], [-1.519, 1.308, 1.02], [-10.634, 1.308, 1.02], [-7.596, 1.308, 1.02], [-4.557, 1.308, 1.02], [0.0, 0.099, 1.087], [-9.115, 0.099, 1.087], [-6.076, 0.099, 1.087], [-3.038, 0.099, 1.087], [-1.519, 2.918, 1.897], [-10.634, 2.918, 1.897], [-7.596, 2.918, 1.897], [-4.557, 2.918, 1.897], [0.0, 2.961, 2.931], [-9.115, 2.961, 2.931], [-6.076, 2.961, 2.931], [-3.038, 2.961, 2.931], [0.0, 5.772, 3.02], [-9.115, 5.772, 3.02], [-6.076, 5.772, 3.02], [-3.038, 5.772, 3.02], [-10.634, 0.006, 4.054], [-7.596, 0.006, 4.054], [-4.557, 0.006, 4.054], [-1.519, 0.006, 4.054], [0.0, 2.826, 4.864], [-9.115, 2.826, 4.864], [-6.076, 2.826, 4.864], [-3.038, 2.826, 4.864], [-10.634, 1.616, 4.931], [-7.596, 1.616, 4.931], [-4.557, 1.616, 4.931], [-1.519, 1.616, 4.931], [-10.629, 4.224, 5.032], [-7.6, 4.224, 5.031], [-4.56, 4.225, 5.032], [-1.519, 4.227, 5.038], [-3.047, 3.043, 6.869], [-6.085, 3.047, 6.861], [-12.137, 3.043, 6.871], [-9.112, 3.041, 6.876], [-3.051, 5.666, 6.963], [-6.08, 5.662, 6.956], [-12.144, 5.658, 6.955], [-9.11, 5.661, 6.954], [-1.524, 4.459, 7.034], [-4.558, 4.45, 7.031], [-10.631, 4.451, 7.03], [-7.595, 4.452, 7.024], [-12.144, 1.454, 7.854], [-3.056, 1.458, 7.875], [-6.065, 1.46, 7.846], [-9.109, 1.451, 7.856], [-1.514, 1.463, 8.868], [-10.621, 1.431, 8.904], [-4.58, 1.509, 8.913], [-7.583, 1.483, 8.891], [-1.519, 4.339, 8.95], [-10.618, 4.35, 8.974], [-4.582, 4.332, 8.96], [-7.6, 4.349, 8.965], [-12.158, 4.344, 9.982], [-3.045, 4.349, 9.992], [-9.109, 4.304, 10.003], [-6.084, 4.442, 9.983], [-1.579, 1.482, 10.808], [-10.662, 1.576, 10.845], [-0.014, 2.734, 10.849], [-7.572, 1.475, 10.816], [-4.467, 1.402, 10.897], [-3.069, 2.764, 10.912], [-9.083, 2.701, 10.912], [-0.003, 0.096, 10.999], [-6.065, 0.219, 10.925], [-3.036, 0.149, 10.85], [-9.044, 0.08, 11.031], [-6.157, 2.931, 11.109], [-1.465, 1.452, 12.756], [-10.654, 1.342, 12.869], [-10.634, 4.491, 12.955], [-4.757, 1.499, 12.843], [-7.505, 1.381, 12.996], [-3.001, 0.955, 15.806], [-7.351, 4.61, 13.242], [-0.173, 5.829, 13.212], [-1.612, 3.314, 13.278], [-9.055, 5.722, 13.188], [-6.167, 2.964, 13.25], [-4.699, 4.23, 13.841], [-5.769, 0.127, 13.855], [-11.139, 2.968, 14.047], [-2.477, 2.918, 15.033], [-0.287, -0.023, 15.997], [-3.864, 4.224, 15.892], [-9.618, 2.894, 16.193], [-9.626, 5.81, 16.076], [-5.81, 1.876, 16.233], [-0.766, 2.83, 16.275], [-6.777, 4.749, 16.578], [-1.717, 0.159, 18.25], [-8.057, 1.482, 18.713], [-10.89, 1.271, 18.391], [-4.616, 5.868, 18.492], [-2.722, 3.084, 18.506], [-8.773, 4.377, 18.746], [-5.724, 3.123, 18.953], [-11.709, 4.12, 18.931], [-0.643, 1.319, 20.709], [-6.537, 0.088, 20.843], [-3.576, 1.434, 20.809], [-9.602, 0.084, 21.133], [-7.482, 3.06, 21.352], [-1.556, 4.352, 21.195], [-10.537, 2.936, 21.386], [-4.428, 4.183, 21.647], [-5.469, 1.375, 23.215], [-11.531, 0.05, 23.354], [-8.337, 1.22, 23.642], [-2.477, 0.311, 23.457], [-0.461, 2.912, 23.429], [-6.235, 4.225, 24.16], [-3.287, 3.157, 24.144], [-9.146, 4.115, 23.75], [-10.583, 2.128, 25.517]]}}, {"contact_face": "(210)", "contact_strains_percent": [2.9, -3.7], "area_angstrom2": 70.6, "formula": "Ga69Hf24O112Sn21", "electron_barrier_eV": 0.04, "hole_barrier_eV": 4.14, "interface_energy_J_per_m2": -2.84, "rough_electron_barriers_at_the_semiconductors_upper_and_lower_faces_from_the_field_in_its_middle_eV": [-0.23, 0.31], "k_mesh": [6, 2, 1], "largest_force_eV_per_angstrom": 0.119, "relaxation_settled": true, "thickest_mixed_layer_angstrom": 2.5, "contact_atoms": 45, "contact_atoms_over_3.6_angstrom_from_the_semiconductors": 26, "structure_from_the_learned_potential": {"lattice_angstrom": [[0.0, 5.808, 0.0], [-12.153, 0.0, 0.0], [-0.431, 0.618, 43.269]], "species": ["Sn", "Hf", "Sn", "Sn", "Sn", "Sn", "Ga", "O", "O", "O", "O", "Hf", "Hf", "Hf", "Hf", "O", "O", "O", "O", "O", "O", "O", "O", "O", "Ga", "Ga", "O", "Ga", "O", "Ga", "O", "Ga", "Ga", "Ga", "Ga", "O", "O", "O", "O", "O", "O", "O", "O", "Ga", "Ga", "Ga", "Ga", "Ga", "Ga", "Ga", "Ga", "O", "O", "O", "O", "O", "O", "O", "O", "O", "O", "O", "O", "O", "O", "O", "O", "Ga", "Ga", "Ga", "Ga", "Ga", "Ga", "Ga", "Ga", "O", "O", "O", "O", "O", "O", "O", "O", "Ga", "Ga", "Ga", "Ga", "Ga", "Ga", "Ga", "Ga", "O", "O", "O", "O", "O", "O", "O", "O", "O", "O", "O", "O", "O", "O", "O", "O", "Ga", "Ga", "Ga", "Ga", "Ga", "Ga", "Ga", "Ga", "O", "O", "O", "O", "O", "O", "O", "O", "Ga", "Ga", "Ga", "Ga", "Ga", "Ga", "Ga", "Ga", "O", "O", "O", "O", "O", "O", "O", "O", "O", "O", "O", "O", "O", "O", "O", "O", "Ga", "Ga", "Ga", "Ga", "Ga", "Ga", "Ga", "Ga", "O", "O", "O", "O", "O", "O", "O", "O", "Ga", "Ga", "Ga", "Ga", "Ga", "Ga", "O", "O", "Ga", "O", "Ga", "O", "O", "O", "O", "O", "O", "O", "O", "O", "Hf", "Hf", "O", "Ga", "Hf", "O", "O", "O", "Hf", "Ga", "Ga", "Ga", "Sn", "Sn", "Sn", "Sn", "Hf", "Hf", "Hf", "Hf", "Sn", "Sn", "Sn", "Sn", "Hf", "Hf", "Hf", "Hf", "Sn", "Sn", "Sn", "Sn", "Hf", "Hf", "Hf", "Hf", "Sn", "Sn", "Sn", "Sn", "Hf", "Hf", "Hf"], "cartesian_positions_angstrom": [[1.034, 6.737, -17.226], [-3.276, 4.536, -17.592], [-8.379, 4.873, -16.717], [-2.966, 1.513, -16.514], [-0.739, 3.845, -16.173], [-5.489, 3.109, -15.937], [-2.327, 1.434, -13.951], [-9.226, 0.497, -13.829], [-0.499, 0.486, -13.535], [-3.097, 5.604, -13.363], [-6.155, 0.042, -13.466], [-4.85, 4.467, -13.257], [-7.55, 1.448, -13.185], [-1.332, 4.477, -13.185], [-10.797, 1.488, -13.142], [-12.049, 3.121, -12.874], [-2.887, 2.984, -12.952], [-6.125, 2.935, -12.834], [-9.177, 2.745, -12.718], [-1.457, 4.425, -11.102], [-10.862, 1.378, -11.134], [-4.544, 4.32, -11.143], [-7.506, 1.414, -11.129], [-1.52, 1.721, -10.938], [-3.071, 2.824, -10.907], [-9.101, 3.197, -10.907], [-4.553, 1.641, -10.956], [-6.07, 2.867, -10.855], [-7.528, 4.19, -10.869], [-0.02, 2.959, -10.81], [-10.681, 4.201, -10.838], [-4.536, 0.054, -10.029], [-1.516, 0.143, -9.989], [-7.558, -0.034, -9.959], [-10.663, 5.783, -9.924], [-3.035, 0.038, -9.002], [-9.105, 0.07, -9.005], [-6.03, 0.033, -8.986], [-9.121, 2.817, -9.007], [-3.042, 2.976, -8.967], [-0.032, 0.068, -8.946], [-6.067, 2.87, -8.942], [-0.014, 2.896, -8.908], [-10.621, 2.911, -7.885], [-7.606, 2.904, -7.906], [-4.55, 2.918, -7.875], [-1.543, 2.932, -7.858], [-3.044, 5.74, -7.026], [-9.108, 5.746, -7.032], [-6.068, 5.73, -7.032], [-0.008, 5.735, -7.014], [-10.621, 4.534, -7.048], [-7.601, 4.524, -7.06], [-4.554, 4.521, -6.996], [-1.527, 4.531, -6.98], [-4.548, 1.339, -6.902], [-1.536, 1.345, -6.898], [-10.624, 1.34, -6.902], [-7.596, 1.336, -6.913], [-3.041, 0.154, -5.059], [0.006, 0.151, -5.068], [-9.111, 0.147, -5.073], [-6.084, 0.148, -5.074], [-3.038, 2.77, -4.931], [0.0, 2.77, -4.931], [-9.115, 2.77, -4.931], [-6.076, 2.77, -4.931], [-1.519, 1.561, -4.864], [-10.634, 1.561, -4.864], [-7.596, 1.561, -4.864], [-4.557, 1.561, -4.864], [-3.038, 4.38, -4.054], [0.0, 4.38, -4.054], [-9.115, 4.38, -4.054], [-6.076, 4.38, -4.054], [-1.519, 4.423, -3.02], [-10.634, 4.423, -3.02], [-7.596, 4.423, -3.02], [-4.557, 4.423, -3.02], [-1.519, 1.426, -2.931], [-10.634, 1.426, -2.931], [-7.596, 1.426, -2.931], [-4.557, 1.426, -2.931], [0.0, 1.469, -1.897], [-9.115, 1.469, -1.897], [-6.076, 1.469, -1.897], [-3.038, 1.469, -1.897], [-1.519, 4.288, -1.087], [-10.634, 4.288, -1.087], [-7.596, 4.288, -1.087], [-4.557, 4.288, -1.087], [0.0, 3.079, -1.02], [-9.115, 3.079, -1.02], [-6.076, 3.079, -1.02], [-3.038, 3.079, -1.02], [0.0, 5.69, -0.913], [-9.115, 5.69, -0.913], [-6.076, 5.69, -0.913], [-3.038, 5.69, -0.913], [-1.519, 4.504, 0.913], [-10.634, 4.504, 0.913], [-7.596, 4.504, 0.913], [-4.557, 4.504, 0.913], [-1.519, 1.308, 1.02], [-10.634, 1.308, 1.02], [-7.596, 1.308, 1.02], [-4.557, 1.308, 1.02], [0.0, 0.099, 1.087], [-9.115, 0.099, 1.087], [-6.076, 0.099, 1.087], [-3.038, 0.099, 1.087], [-1.519, 2.918, 1.897], [-10.634, 2.918, 1.897], [-7.596, 2.918, 1.897], [-4.557, 2.918, 1.897], [0.0, 2.961, 2.931], [-9.115, 2.961, 2.931], [-6.076, 2.961, 2.931], [-3.038, 2.961, 2.931], [0.0, 5.772, 3.02], [-9.115, 5.772, 3.02], [-6.076, 5.772, 3.02], [-3.038, 5.772, 3.02], [-10.634, 0.006, 4.054], [-7.596, 0.006, 4.054], [-4.557, 0.006, 4.054], [-1.519, 0.006, 4.054], [0.0, 2.826, 4.864], [-9.115, 2.826, 4.864], [-6.076, 2.826, 4.864], [-3.038, 2.826, 4.864], [-10.634, 1.616, 4.931], [-7.596, 1.616, 4.931], [-4.557, 1.616, 4.931], [-1.519, 1.616, 4.931], [-10.63, 4.238, 5.08], [-7.596, 4.239, 5.094], [-4.568, 4.234, 5.072], [-1.509, 4.237, 5.077], [-3.044, 3.05, 6.897], [-12.144, 3.056, 6.912], [-9.124, 3.036, 6.921], [-6.066, 3.04, 6.934], [-3.045, 5.659, 6.973], [-9.129, 5.655, 7.054], [-6.078, 5.64, 7.071], [-12.133, 5.645, 7.077], [-1.527, 4.46, 7.023], [-4.555, 4.443, 7.031], [-10.623, 4.433, 7.044], [-7.606, 4.444, 7.054], [-3.063, 1.457, 7.823], [-12.117, 1.479, 7.858], [-6.06, 1.46, 7.892], [-9.128, 1.461, 7.896], [-1.524, 1.494, 8.861], [-7.598, 1.482, 8.935], [-4.53, 1.425, 8.97], [-10.64, 1.548, 9.006], [-1.558, 4.357, 8.988], [-4.508, 4.335, 9.016], [-7.626, 4.306, 9.024], [-10.629, 4.295, 9.046], [-6.063, 4.316, 9.955], [-0.028, 4.471, 9.946], [-3.028, 4.301, 10.069], [-9.12, 4.34, 10.084], [-1.542, 1.447, 10.714], [-7.593, 1.46, 10.82], [-6.092, 2.751, 10.916], [-9.093, 0.156, 10.923], [-4.587, 1.619, 10.894], [-0.052, 0.227, 10.946], [-10.566, 1.313, 10.921], [-2.993, 2.693, 11.006], [-6.022, 0.049, 11.038], [-0.211, 2.962, 11.097], [-2.903, 0.043, 11.177], [-9.107, 2.841, 11.245], [-7.519, 1.335, 12.721], [-10.93, 1.512, 12.845], [-4.546, 1.345, 12.942], [-4.459, 4.428, 13.158], [-0.142, 3.062, 13.112], [-6.214, 5.698, 13.161], [-1.413, 1.396, 13.291], [-8.596, 2.794, 13.268], [-3.002, 5.799, 13.323], [-10.898, 4.404, 13.466], [-1.354, 4.615, 13.639], [-7.258, 4.11, 13.723], [-11.918, 0.179, 13.952], [-4.423, 2.844, 14.352], [-9.424, 2.205, 15.422], [-6.765, 3.842, 15.728], [-6.963, 1.002, 15.859], [-3.927, 5.622, 16.276], [-12.027, 1.838, 16.392], [-9.2, 4.204, 17.224], [-4.61, 2.668, 17.108], [-1.684, 4.081, 17.485], [-9.221, 1.226, 17.927], [-6.401, 5.234, 18.223], [-2.294, 1.29, 18.289], [-11.46, 5.376, 18.785], [-6.699, 2.249, 19.264], [-3.922, 4.102, 19.595], [-11.709, 2.517, 19.451], [-8.947, 3.899, 20.16], [-4.382, 1.112, 20.581], [-1.545, 5.474, 20.622], [-9.349, 1.061, 20.834], [-6.596, 5.165, 21.33], [-1.748, 2.495, 21.393], [-11.291, 4.527, 22.094], [-6.999, 2.345, 22.419], [-3.915, 4.228, 22.546], [-11.346, 1.652, 22.958], [-8.781, 5.428, 23.386], [-4.399, 1.42, 23.541], [-1.576, 5.817, 23.673], [-8.909, 2.464, 24.756], [-6.249, 4.33, 24.501], [-1.716, 2.99, 24.388], [-11.17, 4.448, 25.147], [-6.396, 1.201, 25.796]]}, "structure_relaxed_in_r2scan": {"lattice_angstrom": [[0.0, 5.808, 0.0], [-12.153, 0.0, 0.0], [-0.017, 0.6, 43.087]], "species": ["Sn", "Hf", "Sn", "Sn", "Sn", "Sn", "Ga", "O", "O", "O", "O", "Hf", "Hf", "Hf", "Hf", "O", "O", "O", "O", "O", "O", "O", "O", "O", "Ga", "Ga", "O", "Ga", "O", "Ga", "O", "Ga", "Ga", "Ga", "Ga", "O", "O", "O", "O", "O", "O", "O", "O", "Ga", "Ga", "Ga", "Ga", "Ga", "Ga", "Ga", "Ga", "O", "O", "O", "O", "O", "O", "O", "O", "O", "O", "O", "O", "O", "O", "O", "O", "Ga", "Ga", "Ga", "Ga", "Ga", "Ga", "Ga", "Ga", "O", "O", "O", "O", "O", "O", "O", "O", "Ga", "Ga", "Ga", "Ga", "Ga", "Ga", "Ga", "Ga", "O", "O", "O", "O", "O", "O", "O", "O", "O", "O", "O", "O", "O", "O", "O", "O", "Ga", "Ga", "Ga", "Ga", "Ga", "Ga", "Ga", "Ga", "O", "O", "O", "O", "O", "O", "O", "O", "Ga", "Ga", "Ga", "Ga", "Ga", "Ga", "Ga", "Ga", "O", "O", "O", "O", "O", "O", "O", "O", "O", "O", "O", "O", "O", "O", "O", "O", "Ga", "Ga", "Ga", "Ga", "Ga", "Ga", "Ga", "Ga", "O", "O", "O", "O", "O", "O", "O", "O", "Ga", "Ga", "Ga", "Ga", "Ga", "Ga", "O", "O", "Ga", "O", "Ga", "O", "O", "O", "O", "O", "O", "O", "O", "O", "Hf", "Hf", "O", "Ga", "Hf", "O", "O", "O", "Hf", "Ga", "Ga", "Ga", "Sn", "Sn", "Sn", "Sn", "Hf", "Hf", "Hf", "Hf", "Sn", "Sn", "Sn", "Sn", "Hf", "Hf", "Hf", "Hf", "Sn", "Sn", "Sn", "Sn", "Hf", "Hf", "Hf", "Hf", "Sn", "Sn", "Sn", "Sn", "Hf", "Hf", "Hf"], "cartesian_positions_angstrom": [[0.61, 6.676, -16.983], [-3.849, 4.356, -17.594], [-8.857, 4.795, -16.659], [-3.492, 1.313, -16.494], [-1.337, 3.905, -16.135], [-5.988, 3.098, -15.802], [-2.9, 1.594, -13.984], [-9.083, 0.634, -14.02], [0.004, 0.126, -13.366], [-3.021, 5.692, -13.183], [-6.084, 0.152, -13.28], [-4.805, 4.543, -13.175], [-7.477, 1.59, -13.319], [-1.257, 4.503, -13.177], [-10.695, 1.503, -13.241], [-12.122, 2.985, -12.839], [-3.05, 3.07, -12.843], [-6.072, 3.042, -12.742], [-9.103, 2.79, -12.725], [-1.492, 4.332, -11.022], [-10.71, 1.406, -11.123], [-4.559, 4.386, -11.038], [-7.531, 1.506, -11.098], [-1.52, 1.678, -10.883], [-3.029, 2.872, -10.865], [-9.07, 3.092, -10.889], [-4.542, 1.712, -10.847], [-6.071, 2.92, -10.812], [-7.551, 4.2, -10.776], [0.015, 2.874, -10.848], [-10.656, 4.133, -10.795], [-4.549, 0.113, -9.971], [-1.518, 0.085, -9.982], [-7.576, 0.024, -9.983], [-10.648, 5.755, -9.972], [-3.029, 0.052, -8.948], [-9.115, 0.066, -8.974], [-6.063, 0.076, -8.941], [-9.1, 2.818, -8.934], [-3.023, 2.984, -8.901], [-0.009, 0.046, -8.945], [-6.056, 2.905, -8.872], [0.004, 2.871, -8.894], [-10.614, 2.914, -7.886], [-7.596, 2.928, -7.872], [-4.534, 2.935, -7.848], [-1.509, 2.929, -7.855], [-3.027, 5.737, -7.02], [-9.11, 5.748, -7.039], [-6.072, 5.74, -7.025], [0.009, 5.733, -7.024], [-10.617, 4.522, -6.989], [-7.598, 4.532, -6.975], [-4.55, 4.536, -6.942], [-1.506, 4.526, -6.941], [-4.541, 1.344, -6.864], [-1.52, 1.34, -6.865], [-10.63, 1.337, -6.869], [-7.594, 1.343, -6.866], [-3.031, 0.162, -5.026], [0.01, 0.159, -5.033], [-9.111, 0.158, -5.034], [-6.074, 0.161, -5.033], [-3.038, 2.77, -4.931], [0.0, 2.77, -4.931], [-9.115, 2.77, -4.931], [-6.076, 2.77, -4.931], [-1.519, 1.561, -4.864], [-10.634, 1.561, -4.864], [-7.596, 1.561, -4.864], [-4.557, 1.561, -4.864], [-3.038, 4.38, -4.054], [0.0, 4.38, -4.054], [-9.115, 4.38, -4.054], [-6.076, 4.38, -4.054], [-1.519, 4.423, -3.02], [-10.634, 4.423, -3.02], [-7.596, 4.423, -3.02], [-4.557, 4.423, -3.02], [-1.519, 1.426, -2.931], [-10.634, 1.426, -2.931], [-7.596, 1.426, -2.931], [-4.557, 1.426, -2.931], [0.0, 1.469, -1.897], [-9.115, 1.469, -1.897], [-6.076, 1.469, -1.897], [-3.038, 1.469, -1.897], [-1.519, 4.288, -1.087], [-10.634, 4.288, -1.087], [-7.596, 4.288, -1.087], [-4.557, 4.288, -1.087], [0.0, 3.079, -1.02], [-9.115, 3.079, -1.02], [-6.076, 3.079, -1.02], [-3.038, 3.079, -1.02], [0.0, 5.69, -0.913], [-9.115, 5.69, -0.913], [-6.076, 5.69, -0.913], [-3.038, 5.69, -0.913], [-1.519, 4.504, 0.913], [-10.634, 4.504, 0.913], [-7.596, 4.504, 0.913], [-4.557, 4.504, 0.913], [-1.519, 1.308, 1.02], [-10.634, 1.308, 1.02], [-7.596, 1.308, 1.02], [-4.557, 1.308, 1.02], [0.0, 0.099, 1.087], [-9.115, 0.099, 1.087], [-6.076, 0.099, 1.087], [-3.038, 0.099, 1.087], [-1.519, 2.918, 1.897], [-10.634, 2.918, 1.897], [-7.596, 2.918, 1.897], [-4.557, 2.918, 1.897], [0.0, 2.961, 2.931], [-9.115, 2.961, 2.931], [-6.076, 2.961, 2.931], [-3.038, 2.961, 2.931], [0.0, 5.772, 3.02], [-9.115, 5.772, 3.02], [-6.076, 5.772, 3.02], [-3.038, 5.772, 3.02], [-10.634, 0.006, 4.054], [-7.596, 0.006, 4.054], [-4.557, 0.006, 4.054], [-1.519, 0.006, 4.054], [0.0, 2.826, 4.864], [-9.115, 2.826, 4.864], [-6.076, 2.826, 4.864], [-3.038, 2.826, 4.864], [-10.634, 1.616, 4.931], [-7.596, 1.616, 4.931], [-4.557, 1.616, 4.931], [-1.519, 1.616, 4.931], [-10.634, 4.227, 5.039], [-7.596, 4.228, 5.046], [-4.557, 4.226, 5.034], [-1.511, 4.228, 5.038], [-3.034, 3.056, 6.867], [-12.148, 3.057, 6.874], [-9.119, 3.046, 6.873], [-6.062, 3.051, 6.878], [-3.032, 5.68, 6.934], [-9.123, 5.663, 6.976], [-6.07, 5.662, 6.978], [-12.136, 5.67, 6.995], [-1.52, 4.47, 7.019], [-4.546, 4.463, 7.026], [-10.627, 4.446, 7.036], [-7.594, 4.457, 7.041], [-3.034, 1.465, 7.848], [-12.132, 1.478, 7.868], [-6.048, 1.465, 7.865], [-9.123, 1.458, 7.864], [-1.511, 1.5, 8.882], [-7.589, 1.483, 8.869], [-4.531, 1.436, 8.914], [-10.629, 1.555, 8.939], [-1.547, 4.367, 8.947], [-4.52, 4.353, 8.961], [-7.602, 4.322, 8.969], [-10.632, 4.312, 8.98], [-6.056, 4.329, 9.96], [-0.021, 4.455, 9.937], [-3.033, 4.332, 10.028], [-9.113, 4.34, 10.028], [-1.524, 1.47, 10.81], [-7.582, 1.459, 10.785], [-6.076, 2.73, 10.83], [-9.088, 0.169, 10.823], [-4.562, 1.594, 10.885], [-0.016, 0.229, 10.875], [-10.548, 1.348, 10.888], [-3.0, 2.722, 10.92], [-6.03, 0.066, 10.998], [-0.151, 2.961, 11.061], [-2.968, 0.09, 11.071], [-9.096, 2.831, 11.126], [-7.531, 1.344, 12.666], [-10.882, 1.527, 12.768], [-4.53, 1.39, 12.89], [-4.441, 4.44, 13.044], [-0.081, 3.097, 13.144], [-6.208, 5.763, 13.21], [-1.414, 1.386, 12.975], [-8.564, 2.796, 13.297], [-3.017, 5.798, 13.304], [-10.869, 4.462, 13.403], [-1.353, 4.626, 13.541], [-7.243, 4.146, 13.623], [-11.942, 0.216, 13.849], [-4.403, 2.908, 14.315], [-9.469, 2.203, 15.405], [-6.68, 4.011, 15.65], [-6.965, 1.121, 15.861], [-3.994, 5.661, 16.152], [-12.079, 1.882, 16.233], [-9.068, 4.199, 17.154], [-4.659, 2.751, 17.063], [-1.757, 4.027, 17.284], [-9.264, 1.214, 17.934], [-6.407, 5.274, 18.195], [-2.431, 1.252, 18.243], [-11.493, 5.24, 18.415], [-6.698, 2.308, 19.234], [-3.894, 4.105, 19.497], [-11.809, 2.418, 19.356], [-9.068, 3.903, 20.07], [-4.422, 1.085, 20.571], [-1.462, 5.378, 20.417], [-9.49, 1.061, 20.827], [-6.654, 5.104, 21.239], [-1.749, 2.41, 21.374], [-11.361, 4.292, 22.084], [-7.067, 2.259, 22.297], [-4.016, 4.024, 22.446], [-11.431, 1.423, 23.018], [-8.876, 5.367, 23.267], [-4.537, 1.313, 23.544], [-1.762, 5.688, 23.423], [-8.95, 2.339, 24.697], [-6.41, 4.245, 24.358], [-1.795, 2.808, 24.362], [-11.25, 4.358, 25.116], [-6.486, 1.092, 25.744]]}}], "notes_on_the_results": {"notes": ["in cells 1 and 2 one or more of the contact's atoms have at least four O neighbours, as in their oxide, which the mixed layer's thickness can miss; the barrier is that of this reacted interface", "in cells 1 and 2 the two interfaces together hold much more O than the semiconductor's formula gives, as the search could add and remove atoms; a real contact with less O to draw on could have another barrier", "at electron barriers under 0.31 eV the Fermi level is inside r²SCAN's own conduction band, whose electrons may hold the barrier up", "in all of its cells the two crystals have mixed, so the interface isn't abrupt: the barrier there is that of the mixed layer found, and not of the contact's own crystal and face, and the interface energy includes the heat of that reaction, as far as this thin cell and short search let it go", "the search could add or remove atoms at the chemical potentials given, as if from a reservoir, and the interface energy includes what that gained; had the two crystals been their only source, with pure elements left over, the same cells would give −1.05 J/m², or less if those elements reacted in turn", "the valence edge is the highest level on the k-mesh, without spin–orbit coupling, so the gap and the hole barrier may be a little over this method's converged values"]}, "run_times": ["structure search with the learned potential PET-MAD, 2 runs (218 to 226 atoms): 1,013 to 1,146 s each on 16 vCPUs (AMD EPYC).", "r²SCAN relaxation, 2 runs (218 to 226 atoms): 1,185 to 1,999 s each on 16 vCPUs (Intel Xeon).", "r²SCAN single point (218 atoms): 3,249 s on 16 vCPUs (AMD EPYC).", "r²SCAN single point (226 atoms): 224 s on 60 vCPUs (AMD EPYC)."]}